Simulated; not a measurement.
{"formula": "FeCo3", "space_group": "Fm-3m", "property": "surface energy and work function", "of": {"face": "(1 1 1)", "termination": "half a plane of Fe, with Co at 0.81 Å beneath it as cut"}, "method": {"name": "r²SCAN on a slab", "program": "dft", "known_error": "In our r²SCAN tests on four faces of Fe and Ni, work functions were 0.25 to 1.0 eV too low, and Fe's mean surface energy matched measurement; other magnets' are untested."}, "notes": ["The slab was started in the crystal's magnetic order, and no other was tried at the face.", "The surface stress is rough: in our test on one face of a metal, it went from 0.8 to 1.9 N/m with the mesh and the thickness.", "The moments are sizes, for each element's outermost atoms, however deep those lie. Each is within a sphere whose radius is about 0.4 of its atom's shortest bond, so a change in that bond at the face changes the value by that alone.", "The cut leaves half of one plane on each side, and a face that ends in a whole plane can have very different values.", "The cut breaks 50.9 Fe–Co (2.44 to 2.82 Å) and 36.4 Co–Co (2.44 to 2.82 Å) bonds per nm², for the two new faces together.", "The slab is bare and stoichiometric. A learned potential (PET-OMat) chose its cut and starting positions, from which r²SCAN relaxed it. A reconstruction may have been missed, and no other thickness was tried.", "The remaining notes are on the crystal's structure and ground state.", "r²SCAN puts the magnetic metals Cr, Fe and Co too low in energy beside many of their compounds, so one that has been made can seem unstable, most of all where that element is among its competing phases.", "r²SCAN can give a metal moments that are too large, or that the real one lacks, and can choose the wrong order."], "values": {"surface_energy_J_per_m2": 2.74, "work_function_eV": 4.2, "tensile_surface_stress_averaged_over_directions_N_per_m": 2.2, "outer_atoms_move_out_from_slab_middle_A": {"Fe": -0.17}, "moment_within_spheres_of_topmost_atoms_μB": {"Fe": 3.15, "Co": 2.04}, "their_moment_within_spheres_in_the_crystal_μB": {"Fe": 2.94, "Co": 2.01}}, "structure": {"cell": {"a": 5.634}, "sites": [["Fe", "4a", 0, 0, 0], ["Co", "4b", 0.5, 0.5, 0.5], ["Co", "8c", 0.25, 0.25, 0.25]], "relaxed_in": "r²SCAN", "starting_structure": "an ordered model of a disordered alloy, made by putting other elements into a structure from the Materials Project or the Crystallography Open Database and relaxing it with the learned potential PET-OMat", "slab": {"atoms": 32, "thickness_A": 13.0, "surface_cell": {"a": 3.98, "b": 6.9, "gamma": 90.0}}}, "ground_state": {"method": "r²SCAN", "program": "dft", "energy_above_hull_meV_per_atom": 29, "magnetic_order": "ferromagnetic"}, "notes_on_the_results": {"notes": ["Another cut of this face gives 2.63 J/m², as the mean of its two sides."]}, "run_times": {"this_property": ["The learned potential PET-OMat, first guess at the structure, which DFT may not use (4 atoms): 7 s on 4 vCPUs (Intel Xeon).", "The learned potential PET-OMat, screening and relaxations of candidate slabs, 3 runs (at most 96 atoms): from 23 s (1 face) to 46 s (7 faces) on 16 vCPUs, summing to 99 s.", "r²SCAN relaxation in a fixed cell, 4 runs (spin-polarised, cell with vacuum): from 33 s (16 atoms, 100 k-points, 5 steps) to 1.8 min (32 atoms, 60 k-points, 5 steps) on 16 vCPUs (AMD EPYC), summing to 3.9 min.", "r²SCAN single point, 5 runs (spin-polarised): from 26 s (16 atoms, 196 k-points, cell with vacuum) to 96 s (32 atoms, 112 k-points, cell with vacuum) on 16 vCPUs (AMD EPYC), summing to 4.9 min.", "r²SCAN single point, 3 runs (4 atoms, spin-polarised): from 43 s (3,920 k-points) to 86 s (4,620 k-points) on 4 vCPUs (AMD EPYC), summing to 3.0 min.", "Together these used 3.0 vCPU-hours.", "These runs were for 4 cuts of its faces together."]}}